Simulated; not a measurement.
{"series": "dissociative adsorption, as the reaction changes (crystal: GaN; face: (11-20); cover of the other sites: none; at two bonded surface atoms (bare Ga and bare N))", "what_changes": "the reaction", "about": "These values are gathered from the members' own records, and the series may have further members that aren't given here. A pair of members is compared in the methods that have both. The methods disagree on it if two put it in opposite orders, each by more than any stated margin, and it's otherwise too close to tell if one is within that margin. Signs are counted likewise. A percentage is null where the mean size is within the margin. Agreement between methods doesn't show that they're right.", "quantities": [{"quantity": "the barrier from the lowest earlier minimum on the surface to the saddle, in eV"}, {"quantity": "the largest rise on the whole way from the reactants to the products, any desorption included, in eV"}, {"quantity": "the saddle's energy from the gas, in eV", "methods_and_checks": ["Plane-wave PAW DFT on slabs in the DFT code, with no zero-point terms. A learned potential proposed the structures, r²SCAN+rVV10 converged them, and any other method is a single point on those. This sort of step missed our check against measurements. Against 3 measured activation energies of hydrides' and HCl's sticking on Si(001) and Ge(001), with zero-point terms added and the lowest of our mechanisms for each, r²SCAN+rVV10 was off by 0.33 eV on average (98% of their mean size), and too low in each. On the same structures the error was 0.26 eV (77%) in HSE06-D3(BJ), 0.21 eV (62%) in rev-vdW-DF2, 0.19 eV (57%) in RPBE. An apparent activation energy of sticking is only a rough measure of the saddle's energy from the gas. RPBE has no dispersion term, so can put a state that dispersion binds, as it does a large adsorbed molecule, far too high. The methods' agreement is therefore also counted without it."], "members": [{"member": "Al(CH₃)₃(g) → Al(CH₃)₂* + CH₃*", "note": "No saddle was found, and the barrier is unknown."}, {"member": "Ga(CH₃)₃(g) → Ga(CH₃)₂* + CH₃*", "note": "A path with no barrier was found."}, {"member": "GaCl₃(g) → GaCl₂* + Cl*", "note": "Its own record says why its value may be off, so it's left out here."}, {"member": "H₂O(g) → OH* + H*", "r²SCAN+rVV10": -0.49, "HSE06-D3(BJ)": -0.4, "rev-vdW-DF2": -0.32, "RPBE": 0.1, "ωB97M-V": -0.34}, {"member": "In(CH₃)₃(g) → In(CH₃)₂* + CH₃*", "note": "Its own record lists a doubt.", "r²SCAN+rVV10": -1.62, "HSE06-D3(BJ)": -1.72, "rev-vdW-DF2": -1.21, "RPBE": -0.02, "ωB97M-V": -1.6}, {"member": "Mg(C₅H₅)₂(g) → MgC₅H₅* + C₅H₅*", "note": "Only a later part of the step has a saddle."}, {"member": "NH₃(g) → NH₂* + H*", "r²SCAN+rVV10": -0.39, "HSE06-D3(BJ)": -0.36, "rev-vdW-DF2": -0.26, "RPBE": 0.22, "ωB97M-V": -0.26}, {"member": "SiH₄(g) → SiH₃* + H*", "r²SCAN+rVV10": -0.25, "HSE06-D3(BJ)": -0.38, "rev-vdW-DF2": -0.08, "RPBE": 0.51, "ωB97M-V": -0.16}], "agreement": {"margin": 0.03, "all methods but RPBE": {"on_each_member's_sign": {"agree": 4, "disagree": 0}, "on_each_pair's_order": {"agree": 4, "disagree": 0, "too_close_to_tell": 2}}, "all methods": {"on_each_member's_sign": {"agree": 0, "disagree": 3, "too_close_to_tell": 1}, "on_each_pair's_order": {"agree": 4, "disagree": 0, "too_close_to_tell": 2}}, "HSE06-D3(BJ) against r²SCAN+rVV10": {"on_each_member's_sign": {"agree": 4, "disagree": 0}, "on_each_pair's_order": {"agree": 4, "disagree": 0, "too_close_to_tell": 2}, "mean_difference": -0.0275, "mean_absolute_difference_as_percent_of_the_mean_size": 12.7, "mean_absolute_difference_in_changes_between_members_as_percent_of_their_mean_size": 18.8}, "rev-vdW-DF2 against r²SCAN+rVV10": {"on_each_member's_sign": {"agree": 4, "disagree": 0}, "on_each_pair's_order": {"agree": 6, "disagree": 0}, "mean_difference": 0.22, "mean_absolute_difference_as_percent_of_the_mean_size": 32.0, "mean_absolute_difference_in_changes_between_members_as_percent_of_their_mean_size": 20.0}, "ωB97M-V against r²SCAN+rVV10": {"on_each_member's_sign": {"agree": 4, "disagree": 0}, "on_each_pair's_order": {"agree": 6, "disagree": 0}, "mean_difference": 0.0975, "mean_absolute_difference_as_percent_of_the_mean_size": 14.2, "mean_absolute_difference_in_changes_between_members_as_percent_of_their_mean_size": 10.2}, "RPBE against r²SCAN+rVV10": {"on_each_member's_sign": {"agree": 0, "disagree": 3, "too_close_to_tell": 1}, "on_each_pair's_order": {"agree": 6, "disagree": 0}, "mean_difference": 0.89, "mean_absolute_difference_as_percent_of_the_mean_size": 129.5, "mean_absolute_difference_in_changes_between_members_as_percent_of_their_mean_size": 75.5}}}, {"quantity": "the adsorption energy, in eV"}, {"quantity": "the reaction energy, in eV", "methods_and_checks": ["Plane-wave PAW DFT on slabs in the DFT code, with no zero-point terms. A learned potential proposed the structures, r²SCAN+rVV10 converged them, and any other method is a single point on those. This sort of step missed our check against measurements. Against 3 measured activation energies of hydrides' and HCl's sticking on Si(001) and Ge(001), with zero-point terms added and the lowest of our mechanisms for each, r²SCAN+rVV10 was off by 0.33 eV on average (98% of their mean size), and too low in each. On the same structures the error was 0.26 eV (77%) in HSE06-D3(BJ), 0.21 eV (62%) in rev-vdW-DF2, 0.19 eV (57%) in RPBE. An apparent activation energy of sticking is only a rough measure of the saddle's energy from the gas. RPBE has no dispersion term, so can put a state that dispersion binds, as it does a large adsorbed molecule, far too high. The methods' agreement is therefore also counted without it."], "members": [{"member": "Al(CH₃)₃(g) → Al(CH₃)₂* + CH₃*", "note": "Its own record lists a doubt.", "r²SCAN+rVV10": -2.49, "HSE06-D3(BJ)": -2.63, "rev-vdW-DF2": -2.13, "RPBE": -1.02, "ωB97M-V": -2.57}, {"member": "Ga(CH₃)₃(g) → Ga(CH₃)₂* + CH₃*", "note": "Its own record lists a doubt.", "r²SCAN+rVV10": -2.1, "HSE06-D3(BJ)": -2.22, "rev-vdW-DF2": -1.8, "RPBE": -0.66, "ωB97M-V": -2.16}, {"member": "GaCl₃(g) → GaCl₂* + Cl*", "note": "Its own record lists a doubt. In its lowest product a fragment is also bonded to a further atom of the surface, and other members may have missed such a form. Its reaction energy is for the product in which GaCl₂ goes to the N atom and Cl to the Ga atom, and its other values are for a path on which GaCl₂ goes to the Ga atom and Cl to the N atom.", "r²SCAN+rVV10": -1.84, "HSE06-D3(BJ)": -2.0, "rev-vdW-DF2": -1.49, "RPBE": -0.25}, {"member": "H₂O(g) → OH* + H*", "r²SCAN+rVV10": -1.71, "HSE06-D3(BJ)": -1.66, "rev-vdW-DF2": -1.49, "RPBE": -1.1, "ωB97M-V": -1.69}, {"member": "In(CH₃)₃(g) → In(CH₃)₂* + CH₃*", "note": "Its own record lists a doubt.", "r²SCAN+rVV10": -2.2, "HSE06-D3(BJ)": -2.29, "rev-vdW-DF2": -1.87, "RPBE": -0.69, "ωB97M-V": -2.21}, {"member": "Mg(C₅H₅)₂(g) → MgC₅H₅* + C₅H₅*", "note": "Its own record lists a doubt. ", "r²SCAN+rVV10": -1.3, "HSE06-D3(BJ)": -1.67, "rev-vdW-DF2": -1.21, "RPBE": 0.5, "ωB97M-V": -1.46}, {"member": "NH₃(g) → NH₂* + H*", "r²SCAN+rVV10": -1.39, "HSE06-D3(BJ)": -1.39, "rev-vdW-DF2": -1.21, "RPBE": -0.76, "ωB97M-V": -1.41}, {"member": "SiH₄(g) → SiH₃* + H*", "r²SCAN+rVV10": -1.91, "HSE06-D3(BJ)": -2.0, "rev-vdW-DF2": -1.67, "RPBE": -0.92, "ωB97M-V": -1.96}], "agreement": {"margin": 0.03, "all methods but RPBE": {"on_each_member's_sign": {"agree": 8, "disagree": 0}, "on_each_pair's_order": {"agree": 24, "disagree": 1, "too_close_to_tell": 3}}, "all methods": {"on_each_member's_sign": {"agree": 7, "disagree": 1}, "on_each_pair's_order": {"agree": 14, "disagree": 11, "too_close_to_tell": 3}}, "HSE06-D3(BJ) against r²SCAN+rVV10": {"on_each_member's_sign": {"agree": 8, "disagree": 0}, "on_each_pair's_order": {"agree": 25, "disagree": 1, "too_close_to_tell": 2}, "mean_difference": -0.115, "mean_absolute_difference_as_percent_of_the_mean_size": 6.8, "mean_absolute_difference_in_changes_between_members_as_percent_of_their_mean_size": 28.8}, "rev-vdW-DF2 against r²SCAN+rVV10": {"on_each_member's_sign": {"agree": 8, "disagree": 0}, "on_each_pair's_order": {"agree": 26, "disagree": 0, "too_close_to_tell": 2}, "mean_difference": 0.259, "mean_absolute_difference_as_percent_of_the_mean_size": 13.9, "mean_absolute_difference_in_changes_between_members_as_percent_of_their_mean_size": 23.0}, "ωB97M-V against r²SCAN+rVV10": {"on_each_member's_sign": {"agree": 7, "disagree": 0}, "on_each_pair's_order": {"agree": 20, "disagree": 1}, "mean_difference": -0.0514, "mean_absolute_difference_as_percent_of_the_mean_size": 3.1, "mean_absolute_difference_in_changes_between_members_as_percent_of_their_mean_size": 12.9}, "RPBE against r²SCAN+rVV10": {"on_each_member's_sign": {"agree": 7, "disagree": 1}, "on_each_pair's_order": {"agree": 17, "disagree": 10, "too_close_to_tell": 1}, "mean_difference": 1.26, "mean_absolute_difference_as_percent_of_the_mean_size": 67.2, "mean_absolute_difference_in_changes_between_members_as_percent_of_their_mean_size": 108.1}}}]}